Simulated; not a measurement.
{"formula": "SrCaAuSi3", "space_group": "Fmmm", "property": "plasma frequency and Fermi velocity", "method": {"name": "r²SCAN", "program": "The DFT code and BoltzTraP2 26.3.1", "known_error": "In our tests on 28 metals, its plasma frequencies missed the measured ones by 13% in the median and were mostly too high, most of all in the magnets Fe and FeSn, at 1.7 and 2.6 times the measured."}, "notes": ["BoltzTraP2 interpolated the bands from 152 irreducible k-points. The sums over the Fermi surface are at 300 K, without spin–orbit coupling. The plasma frequency is Drude's, unscreened. All electrons are taken to have one mean free path λ, which isn't calculated. Correlations that make electrons heavier are left out."], "structure": {"cell": {"a": 8.293, "b": 9.061, "c": 14.347}, "sites": [["Sr", "8h", 0, 0.2491, 0], ["Ca", "8f", 0.25, 0.25, 0.25], ["Au", "8i", 0, 0, 0.3318], ["Si", "8i", 0, 0, 0.1642], ["Si", "16n", 0.2459, 0, 0.0827]], "relaxed_in": "r²SCAN", "starting_structure": "a calculated one from the Open Quantum Materials Database"}, "values": {"plasma_frequency_eV": 1.94, "rms_fermi_velocity_1e5_m_per_s": 5.34, "resistivity_times_mean_free_path_1e-16_ohm_m2": 71.6, "lowest_plasma_frequency_eV": 1.5, "highest_plasma_frequency_eV": 2.14, "resistivity_times_mean_free_path_along_best_axis_1e-16_ohm_m2": 57.7, "resistivity_times_mean_free_path_along_worst_axis_1e-16_ohm_m2": 121}, "ground_state": {"method": "r²SCAN", "program": "dft", "energy_above_hull_meV_per_atom": 7, "magnetic_order": "none"}, "notes_on_the_results": {"notes": ["The plasma frequency is 2.14 eV along a, 2.12 along c and 1.50 along b, with a root mean square of 1.94. On their own k-mesh, these sums have 0.11 states per eV and atom at the Fermi level.", "The resistivity times λ is 57.7 × 10⁻¹⁶ Ω m² along c, 61.3 along a and 121 along b, with a harmonic mean of 71.6."]}, "run_times": {"this_property": ["r²SCAN single point with band energies, 3 runs (12 atoms, 189 k-points): from 8 s (bands at 62 k-points) to 29 s (bands at 320 k-points) on 16 vCPUs (AMD EPYC), summing to 56 s.", "BoltzTraP2, band interpolation and Boltzmann transport, 2 runs (12 atoms, 5 bands): 2 s (62 irreducible k-points) and 3 s (152 irreducible k-points) on 4 vCPUs (AMD EPYC).", "Together these used 15 vCPU-minutes."]}}